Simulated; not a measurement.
{"formula": "TaMn4Ru", "space_group": "F-43m", "property": "electric field gradients and quadrupole couplings", "method": {"name": "r²SCAN", "program": "dft", "known_error": "In our tests on 74 crystals, none a known magnet or with a U, 83 quadrupole couplings lay typically 10% from the measured ones, but small ones can be far off, and in four salts with nearly degenerate d orbitals Fe's Mössbauer splittings were mostly 1.6 to 3 times too large."}, "notes": ["The gradients are for atoms at rest. Vzz is the tensor's principal value of largest size. A coupling is the size of eQVzz/h, for the isotope's tabulated quadrupole moment Q (Stone, IAEA, INDC(NDS)-0833, 2021).", "Spin–orbit coupling is left out, which can move the gradients at and beside Ta. In our tests it moved some heavy elements' by next to nothing, and Bi's in Bi₂Se₃ by over half.", "The remaining notes are on the crystal's structure and ground state.", "r²SCAN can give a metal moments that are too large, or that the real one lacks, and can choose the wrong order."], "caution": "Some of these results are doubtful; see the notes after them.", "values": {"sites": {"Ta": {"Vzz_1e21_V_per_m2": -10.1, "asymmetry": 0.55, "isotope": "181Ta", "quadrupole_coupling_size_MHz": 773, "highest_NQR_line_MHz": 161}, "Mn": {"Vzz_1e21_V_per_m2": -4.57, "asymmetry": 0.11, "isotope": "55Mn", "quadrupole_coupling_size_MHz": 36.4, "highest_NQR_line_MHz": 10.9}, "Ru": {"Vzz_1e21_V_per_m2": 1.09, "asymmetry": 0.2, "isotope": "101Ru", "quadrupole_coupling_size_MHz": 12.1, "highest_NQR_line_MHz": 3.6}}}, "structure": {"cell": {"a": 6.846}, "sites": [["Ta", "4a", 0, 0, 0], ["Mn", "16e", 0.6246, 0.6246, 0.6246], ["Ru", "4c", 0.25, 0.25, 0.25]], "relaxed_in": "r²SCAN", "starting_structure": "a calculated one from the Alexandria database"}, "ground_state": {"method": "r²SCAN", "program": "dft", "energy_above_hull_meV_per_atom": 160, "magnetic_order": "ferrimagnetic", "kind_of_order_is_decided_in_this_method": false}, "notes_on_the_results": {"notes": ["Among the atoms of Mn, Vzz lies along 4 different directions.", "By Löwdin's projections, Mn's d orbitals hold 5.80 electrons, and dxy + dx²−y² − (dxz + dyz)/2 − dz² is −0.22, with z along the axis of Vzz. These counts move charge from anions to cations, so they compare only between sites with like neighbours, and to about 0.03 electron. A positive imbalance makes Vzz more positive, but uneven p orbitals, which aren't counted, often outweigh it.", "At Ta and Ru, a coarser mesh of k-points may change the gradient by up to a quarter, or by 0.04 × 10²¹ V/m² where it is small.", "The gradients are those of the magnetic state, whose order, uneven filling of the orbitals or slight distortion can give a site a gradient or an asymmetry that the structure's symmetry forbids. Where it makes a site's atoms differ, the largest is given. Vzz runs from −4.57 to +1.57 at Mn. An NQR line leaves out the hyperfine field of that order, which would split it.", "The remaining notes are on the crystal's structure and ground state.", "The magnetic order is undecided, since the lowest states are too close to rank with confidence.", "In its magnetic order, a distortion strains the crystal by up to 2.7% and shifts atoms by up to 0.02 Å, which is averaged out in the structure that is given."]}, "run_times": {"this_property": ["r²SCAN single point with electric field gradients, 2 runs (6 atoms, spin-polarised): 72 s (13×13×13 k-mesh) and 2.9 min (17×17×17 k-mesh) on 16 vCPUs (AMD EPYC).", "r²SCAN single point (6 atoms, 10×10×10 k-mesh, spin-polarised): 2.3 min on 4 vCPUs (AMD EPYC).", "Together these used 75 vCPU-minutes."]}}